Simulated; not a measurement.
{"formula": "CuAu", "space_group": "P4/mmm", "property": "surface energy and work function", "of": {"face": "(1 0 0)", "termination": "half a plane of Au, with Cu at 1.43 Å beneath it as cut"}, "method": {"name": "r²SCAN on a slab", "program": "dft", "known_error": "In our r²SCAN tests, work functions were 0.2 eV too low on average and up to 0.7 (37 faces of 16 crystals), and five elements' mean surface energies within 21% of measurement; compounds' are untested."}, "notes": ["The surface stress is rough: in our test on one face of a metal, it went from 0.8 to 1.9 N/m with the mesh and the thickness.", "The cut leaves half of one plane on each side, and a face that ends in a whole plane can have very different values.", "The cut breaks 39.4 Cu–Au (2.69 Å), 9.9 Au–Au (2.86 Å) and 9.9 Cu–Cu (2.86 Å) bonds per nm², for the two new faces together.", "The slab is bare and stoichiometric. A learned potential (PET-OMat) chose its cut and starting positions, from which r²SCAN relaxed it. A reconstruction may have been missed, and no other thickness was tried.", "The values leave out spin–orbit coupling."], "values": {"surface_energy_J_per_m2": 1.39, "work_function_eV": 4.86, "tensile_surface_stress_averaged_over_directions_N_per_m": 2.3, "outer_atoms_move_out_from_slab_middle_A": {"Au": -0.08}}, "structure": {"cell": {"a": 2.864, "c": 3.543}, "sites": [["Cu", "1a", 0, 0, 0], ["Au", "1d", 0.5, 0.5, 0.5]], "relaxed_in": "r²SCAN", "starting_structure": "a measured one from the Crystallography Open Database", "slab": {"atoms": 20, "thickness_A": 14.3, "surface_cell": {"a": 2.86, "b": 7.09, "gamma": 90.0}}}, "ground_state": {"method": "r²SCAN", "program": "dft", "energy_above_hull_meV_per_atom": 0, "magnetic_order": "none"}, "notes_on_the_results": {"notes": ["Another cut of this face gives 1.39 J/m², as the mean of its two sides.", "Another cut of this face gives 1.29 J/m²."]}, "run_times": {"this_property": ["The learned potential PET-OMat, first guess at the structure, which DFT may not use (2 atoms): 16 s on 4 vCPUs (Intel Xeon).", "The learned potential PET-OMat, screening and relaxations of candidate slabs, 3 runs (at most 112 atoms): from 15 s (1 face) to 78 s (12 faces) on 16 vCPUs (AMD EPYC), summing to 1.8 min.", "r²SCAN relaxation in a fixed cell, 5 runs (cell with vacuum): from 38 s (10 atoms, 143 k-points, 3 steps) to 2.4 min (16 atoms, 91 k-points, 8 steps) on 16 vCPUs, summing to 7.3 min.", "r²SCAN relaxation in a fixed cell (8 atoms, 169 k-points, cell with vacuum, 3 steps): 49 s on 4 vCPUs (AMD EPYC).", "r²SCAN single point, 4 runs (cell with vacuum): from 39 s (14 atoms, 228 k-points) to 50 s (20 atoms, 152 k-points) on 16 vCPUs, summing to 2.9 min.", "r²SCAN single point, 7 runs: from 6 s (2 atoms, 19×19×19 k-mesh) to 69 s (10 atoms, 304 k-points, cell with vacuum) on 4 vCPUs, summing to 3.2 min.", "Together these used 3.5 vCPU-hours.", "These runs were for 6 cuts of its faces together."]}}